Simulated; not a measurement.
{"formula": "SrMg6Ga2", "space_group": "P4/mmm", "property": "electric field gradients and quadrupole couplings", "method": {"name": "r²SCAN", "program": "dft", "known_error": "In our tests on 74 crystals, 83 quadrupole couplings of various elements lay typically 10% from the measured ones, and within 25% four times in five, though small ones can be far off."}, "notes": ["The gradients are for atoms at rest. Vzz is the tensor's principal value of largest size. A coupling is the size of eQVzz/h, for the isotope's tabulated quadrupole moment Q (Stone, IAEA, INDC(NDS)-0833, 2021). A site's number counts its element's sites in the structure's order."], "caution": "Some of these results are doubtful; see the notes after them.", "structure": {"cell": {"a": 4.551, "c": 10.206}, "sites": [["Sr", "1a", 0, 0, 0], ["Mg", "1b", 0, 0, 0.5], ["Mg", "1d", 0.5, 0.5, 0.5], ["Mg", "4i", 0, 0.5, 0.2816], ["Ga", "2h", 0.5, 0.5, 0.1236]], "relaxed_in": "r²SCAN", "starting_structure": "a calculated one from the Alexandria database"}, "values": {"sites": {"Sr": {"Vzz_1e21_V_per_m2": 2.24, "asymmetry": 0.0, "isotope": "87Sr", "quadrupole_coupling_size_MHz": 16.5, "highest_NQR_line_MHz": 2.76}, "Mg1": {"Vzz_1e21_V_per_m2": -0.41, "asymmetry": 0.0, "isotope": "25Mg", "quadrupole_coupling_size_MHz": 1.99, "highest_NQR_line_MHz": 0.598}, "Mg2": {"Vzz_1e21_V_per_m2": 0.2, "asymmetry": 0.0, "isotope": "25Mg", "quadrupole_coupling_size_MHz": 0.983, "highest_NQR_line_MHz": 0.295}, "Mg3": {"Vzz_1e21_V_per_m2": -0.76, "asymmetry": 0.84, "isotope": "25Mg", "quadrupole_coupling_size_MHz": 3.67, "highest_NQR_line_MHz": 0.996}, "Ga": {"Vzz_1e21_V_per_m2": 2.03, "asymmetry": 0.0, "Vzz_axis": "along c (towards a neighbouring Ga)", "isotope": "69Ga", "quadrupole_coupling_size_MHz": 8.38, "highest_NQR_line_MHz": 4.19}}}, "ground_state": {"method": "r²SCAN", "program": "dft", "energy_above_hull_meV_per_atom": 3, "magnetic_order": "none"}, "notes_on_the_results": {"notes": ["At Ga, a coarser mesh of k-points changes the gradient by 9%.", "By Löwdin's projections, Ga's p orbital along the axis of Vzz holds 0.97 electrons, and the two across it 1.07 each on average. These counts move charge from anions to cations, so they compare only between sites with like neighbours, and to about 0.03 electron. In our tests an imbalance of under 0.2 electron followed the gradient poorly.", "At Sr, Mg1, Mg2 and Mg3, a coarser mesh of k-points may change the gradient by up to a quarter, or by 0.04 × 10²¹ V/m² where it is small.", "Where the asymmetry is near 1, Vzz's sign and axis say little."]}, "run_times": {"this_property": ["r²SCAN single point with electric field gradients (9 atoms, 1,960 k-points): 13 s on 16 vCPUs (AMD EPYC).", "r²SCAN single point with electric field gradients (9 atoms, 968 k-points): 24 s on 4 vCPUs (AMD EPYC).", "r²SCAN single point (9 atoms, 432 k-points): 17 s on 4 vCPUs (AMD EPYC).", "Together these used 6.2 vCPU-minutes."]}}